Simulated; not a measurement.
{"formula": "AgAuTe4", "space_group": "P2/c", "property": "Mössbauer parameters", "of": {"nucleus": "197Au"}, "method": {"name": "r²SCAN+rVV10", "program": "dft", "known_error": "Those of linear gold(I) were 11 to 38% too small, and those of square-planar gold(III) up to 1.9 mm/s off, most of all where the measured one is near zero."}, "notes": ["Spin–orbit coupling is left out, which can move the gradients at and beside Au and Te. In our tests it moved some heavy elements' by next to nothing, and Bi's in Bi₂Se₃ by over half.", "The remaining notes are on the crystal's structure and ground state.", "r²SCAN+rVV10 puts Cu's and Ag's filled d levels too high, so such a compound's gap is typically 0.6 to 1.1 eV too narrow, and can close."], "values": {"sites": {"Au": {"isomer_shift_mm_per_s": null, "quadrupole_splitting_mm_per_s": 2.5, "Vzz_1e21_V_per_m2": 23.5, "asymmetry": 0.14, "Vzz_axis": "at 89° to its shortest bond (to Te)"}}}, "structure": {"cell": {"a": 8.928, "b": 4.51, "c": 10.204, "beta": 124.06}, "sites": [["Ag", "2e", 0, 0.0196, 0.25], ["Au", "2b", 0.5, 0.5, 0], ["Te", "4g", 0.2036, 0.4686, 0.2046], ["Te", "4g", 0.3071, 0.0992, 0.0453]], "relaxed_in": "r²SCAN+rVV10", "starting_structure": "a measured one from the Crystallography Open Database"}, "measured": ["The measured quadrupole splitting of its Au atoms is 2.83 mm/s, at 4.2 K, by Mössbauer spectroscopy, on a natural sample (Wagner et al., The Canadian Mineralogist, 1994)."], "ground_state": {"method": "r²SCAN+rVV10", "program": "dft", "energy_above_hull_meV_per_atom": 0, "magnetic_order": "none"}, "notes_on_the_results": {"notes": ["The parameters are for atoms at rest. Velocities are for the γ ray of 77.3 keV. The splitting has the sign of eQVzz, for the ground level's tabulated quadrupole moment Q of +547 mb (Stone, IAEA, INDC(NDS)-0833, 2021).", "At Au the isomer shift comes out as +2.05 mm/s.", "By Löwdin's projections in the DFT code, Au's d orbitals hold 9.58 electrons, and dxy + dx²−y² − (dxz + dyz)/2 − dz² is −0.25, with z along the axis of Vzz. These counts move charge from anions to cations, so they compare only between sites with like neighbours, and to about 0.03 electron. A positive imbalance makes Vzz more positive, but uneven p orbitals, which aren't counted, often outweigh it.", "The isomer shift is against a source in Pt, from the density at the nucleus by a straight line that is fitted to the measured shifts of 12 sites. It misses those by nearly a fifth of their range, so the shift isn't given as a value."]}, "run_times": {"this_property": ["r²SCAN+rVV10 single point with electric field gradients (12 atoms, 560 k-points): 2.5 min on 16 vCPUs (Intel Xeon).", "r²SCAN+rVV10 single point with electric field gradients on a coarser k-mesh as a check (12 atoms, 270 k-points): 59 s on 4 vCPUs (Intel Xeon).", "r²SCAN+rVV10 single point (12 atoms, 270 k-points): 24 s on 16 vCPUs (AMD EPYC).", "Together these used 50 vCPU-minutes."]}}